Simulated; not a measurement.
{"formula": "Na5LuMo4O16", "space_group": "I4_1/a", "property": "band gap", "method": {"name": "HSE06, without phonons or spin–orbit coupling, but for the values that name the coupling", "program": "dft"}, "structure": {"origin_choice": 2, "cell": {"a": 11.32, "c": 11.279}, "sites": [["Na", "4a", 0, 0.25, 0.125], ["Na", "16f", 0.1196, 0.0454, 0.8445], ["Lu", "4b", 0, 0.25, 0.625], ["Mo", "16f", 0.0924, 0.0676, 0.3646], ["O", "16f", 0.0311, 0.3976, 0.2756], ["O", "16f", 0.061, 0.3619, 0.7867], ["O", "16f", 0.0812, 0.4271, 0.5605], ["O", "16f", 0.1803, 0.4655, 0.9785]], "relaxed_in": "r²SCAN", "starting_structure": "a measured one from the Crystallography Open Database"}, "values": {"band_gap_eV": 5.29, "gap_type": "direct", "valence_top_at": "Γ", "conduction_bottom_at": "Γ", "least_direct_gap_eV": 5.29, "band_gap_with_spin_orbit_eV": 5.28}, "ground_state": {"method": "r²SCAN", "program": "dft", "energy_above_hull_meV_per_atom": 0, "band_gap_eV": 4.2, "magnetic_order": "none"}, "notes_on_the_results": {"notes": ["The gap with spin–orbit coupling is HSE06's, less the 0.01 eV that the coupling takes from the gap in r²SCAN on this structure."], "on_the_method": {"known_error": "In our tests on 35 oxides of early transition metals to which it gave over 4 eV, HSE06's gap was always wider than the measured one, mostly an edge of absorption, by 1.0 eV on average."}}, "run_times": {"this_property": ["HSE06 single point with band energies (52 atoms, 2×2×2 k-mesh, bands at 1 k-point): 15 s on 32 vCPUs (AMD EPYC).", "r²SCAN+SOC single point with band energies (52 atoms, 16 k-points, with a search for the band edges over many further k-points): 43 s on 16 vCPUs (AMD EPYC).", "Together these used 19 vCPU-minutes.", "Of these, the runs added for a study of the band edges with spin–orbit coupling (methods run: r²SCAN+SOC) used 11 vCPU-minutes.", "A calculation may also rest on runs that weren't added for it."]}}